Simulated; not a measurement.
{"formula": "Ba2YGeTe5", "space_group": "Cmc2_1", "property": "electric field gradients and quadrupole couplings", "method": {"name": "r²SCAN+rVV10", "program": "dft", "known_error": "In our tests on 74 crystals, 83 quadrupole couplings of various elements lay typically 10% from the measured ones, and within 25% four times in five, though small ones can be far off."}, "notes": ["The gradients are for atoms at rest. Vzz is the tensor's principal value of largest size. A coupling is the size of eQVzz/h, for the isotope's tabulated quadrupole moment Q (Stone, IAEA, INDC(NDS)-0833, 2021). A site's number counts its element's sites in the structure's order.", "Spin–orbit coupling is left out, which can move the gradients at and beside Te. In our tests it moved some heavy elements' by next to nothing, and Bi's in Bi₂Se₃ by over half."], "caution": "Some of these results are doubtful; see the notes after them.", "values": {"sites": {"Ba1": {"Vzz_1e21_V_per_m2": 4.48, "asymmetry": 0.13, "Vzz_axis": "at 54° to its shortest bond (to Te)", "isotope": "137Ba", "quadrupole_coupling_size_MHz": 25.6, "highest_NQR_line_MHz": 12.8}, "Ba2": {"Vzz_1e21_V_per_m2": -6.39, "asymmetry": 0.72, "Vzz_axis": "along a", "isotope": "137Ba", "quadrupole_coupling_size_MHz": 36.5, "highest_NQR_line_MHz": 19.7}, "Y": {"Vzz_1e21_V_per_m2": -3.2, "asymmetry": 0.96}, "Ge": {"Vzz_1e21_V_per_m2": -6.63, "asymmetry": 0.67, "isotope": "73Ge", "quadrupole_coupling_size_MHz": 31.4, "highest_NQR_line_MHz": 5.04}, "Te1": {"Vzz_1e21_V_per_m2": 52.5, "asymmetry": 0.3}, "Te2": {"Vzz_1e21_V_per_m2": 8.25, "asymmetry": 0.3}, "Te3": {"Vzz_1e21_V_per_m2": 33.5, "asymmetry": 0.38}, "Te4": {"Vzz_1e21_V_per_m2": 1.62, "asymmetry": 0.05}, "Te5": {"Vzz_1e21_V_per_m2": 50.4, "asymmetry": 0.08}}}, "structure": {"cell": {"a": 4.753, "b": 19.79, "c": 13.672}, "sites": [["Ba", "4a", 0, 0.1208, 0], ["Ba", "4a", 0, 0.1231, 0.3625], ["Y", "4a", 0, 0.2045, 0.6635], ["Ge", "4a", 0, 0.4419, 0.2522], ["Te", "4a", 0, 0.0429, 0.6612], ["Te", "4a", 0, 0.2991, 0.02], ["Te", "4a", 0, 0.3127, 0.3181], ["Te", "4a", 0, 0.3545, 0.6805], ["Te", "4a", 0, 0.5009, 0.4236]], "relaxed_in": "r²SCAN+rVV10", "starting_structure": "a calculated one from the Alexandria database"}, "ground_state": {"method": "r²SCAN+rVV10", "program": "dft", "energy_above_hull_meV_per_atom": 28, "magnetic_order": "none"}, "notes_on_the_results": {"notes": ["At Y, Ge, Te1, Te2, Te3, Te4 and Te5, a coarser mesh of k-points may change the gradient by up to a quarter, or by 0.04 × 10²¹ V/m² where it is small.", "Where the asymmetry is near 1, Vzz's sign and axis say little."]}, "run_times": {"this_property": ["r²SCAN+rVV10 single point with electric field gradients, 2 runs (18 atoms): 50 s (144 k-points) and 77 s (432 k-points) on 16 vCPUs."]}}